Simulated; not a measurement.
{"formula": "SrMgO2", "space_group": "Pnma", "property": "elastic stiffness", "method": {"name": "r²SCAN, from the stresses under strains of about 1% with the atoms relaxed, at 0 K", "program": "dft", "known_error": "In our tests of r²SCAN on semiconductors and insulators without moments, the bulk modulus was typically 6% from the measured one (167 crystals), and the shear modulus 4%, mostly too high (57)."}, "notes": ["The constants are the independent ones, in Voigt's notation, with x along a and y in the plane of a and b.", "The first three moduli are a polycrystal's, as Hill's means of Reuss's and Voigt's bounds, and they give the sound speeds and the Debye temperature. The hydrostatic bulk modulus is a single crystal's, in the limit of zero pressure. The minimum conductivity is Cahill's estimate of what vibrations alone would carry in the same solid fully disordered, at high temperature, and isn't the crystal's.", "An elastically stable crystal can still have unstable vibrations.", "The remaining notes are on the crystal's structure and ground state.", "The gap in r²SCAN is typically 20 to 30% too narrow, by our tests."], "caution": "Some of these results are doubtful; see the notes after them.", "structure": {"cell": {"a": 5.828, "b": 3.35, "c": 11.313}, "sites": [["Sr", "4c", 0.1723, 0.25, 0.1309], ["Mg", "4c", 0.3152, 0.25, 0.8685], ["O", "4c", 0.0712, 0.25, 0.7435], ["O", "4c", 0.25, 0.25, 0.4585]], "relaxed_in": "r²SCAN", "starting_structure": "a calculated one from the Open Quantum Materials Database"}, "values": {"bulk_modulus_GPa": 66.4, "shear_modulus_GPa": 46.6, "young_modulus_GPa": 113, "poisson_ratio": 0.22, "elastically_stable": true, "elastic_constants_GPa": {"C11": 167, "C12": 47.6, "C13": -13.5, "C22": 215, "C23": 52.3, "C33": 109, "C44": 62.7, "C55": 15.8, "C66": 61.7}, "density_g_per_cm3": 4.33, "hydrostatic_bulk_modulus_GPa": 59.0, "bulk_modulus_bounds_GPa": [59.0, 73.8], "shear_modulus_bounds_GPa": [38.2, 55.0], "universal_anisotropy_index": 2.5, "bulk_over_shear_modulus": 1.42, "young_moduli_along_x_y_z_GPa": [149, 173, 92.5], "linear_compressibilities_along_x_y_z_per_TPa": [6.53, 0.88, 9.54], "longitudinal_sound_speed_km_per_s": 5.45, "transverse_sound_speed_km_per_s": 3.28, "mean_sound_speed_km_per_s": 3.63, "debye_temperature_K": 450, "minimum_lattice_thermal_conductivity_W_per_m_K": 1.2}, "ground_state": {"method": "r²SCAN", "program": "dft", "energy_above_hull_meV_per_atom": 104, "magnetic_order": "none"}, "notes_on_the_results": {"notes": ["The crystal is so anisotropic that its polycrystal's shear modulus, and what follows from that, is only a rough guide.", "The remaining notes are on the crystal's structure and ground state.", "Started from a learned potential's guess instead, DFT relaxes the crystal into another form, with space group Pnma and 13.22 Å³ per atom, which is 17 meV per atom lower, and which the energy above the hull doesn't count."]}, "run_times": {"this_property": ["r²SCAN relaxation in a fixed cell for the elastic constants, 6 runs (16 atoms, 80 k-points): from 9 s (1 step) to 16 s (5 steps) on 16 vCPUs, summing to 82 s.", "r²SCAN relaxation in a fixed cell for the elastic constants (16 atoms, 80 k-points, 5 steps): 22 s on 4 vCPUs (Intel Xeon 6975P-C).", "Together these used 23 vCPU-minutes."]}}